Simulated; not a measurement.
{"formula": "Hf3Ge0.5Si1.5", "space_group": "P4/mbm", "property": "random alloy", "of": {"alloy": "Hf3(Ge1-xSix)2", "x": 0.75}, "method": {"name": "r²SCAN on a special quasirandom cell of 60 atoms, at 0 K and without the entropy of mixing", "program": "The DFT code, and icet 4.0 for the arrangement", "known_error": "We have no test on such alloys, and in our tests on eight alloys of two metals, the mixing energy missed the measured or fitted one by 17 meV per atom on average, and by 48 in Cu–Au."}, "notes": ["Neither end member was found to have moments, and the cell was calculated without spin.", "The distances are means over each shared site's 9 nearest atoms.", "The formation energy is relative to hcp Hf, diamond Ge and diamond Si."], "values": {"mixing_energy_meV_per_atom": 1.2, "interaction_parameter_eV_per_shared_site": 0.016, "formation_energy_eV_per_atom": -0.821, "density_g_per_cm3": 11.24, "volume_Å3_per_atom": 18.14, "volume_above_vegards_law_percent": 0.0, "mean_nearest_neighbour_distances_Å": {"Hf–Ge": 2.79, "Hf–Si": 2.77, "Ge–Ge": 2.57, "Ge–Si": 2.52, "Si–Si": 2.46}}, "structure": {"cell": {"a": 7.027, "c": 3.673}, "sites": [["Hf", "2a", 0, 0, 0], ["Hf", "4h", 0.1725, 0.6725, 0.5], [{"Ge": 0.25, "Si": 0.75}, "4g", 0.3746, 0.8746, 0]], "relaxed_in": "r²SCAN", "starting_structure": "one between the relaxed Hf3Ge2 and Hf3Si2, both begun in the structure of Hf3Ge2, which is a calculated one from the Materials Project"}, "ground_state": {"method": "r²SCAN", "program": "dft", "energy_above_hull_meV_per_atom": 1}, "notes_on_the_results": {"notes": ["The mixing energy takes the end members on the cell's own k-points, and would be 1.8 meV per atom with them on their usual meshes. In our tests on small cells of metals, the k-points left errors of up to 4 meV per atom in the mixing energy.", "The structure is the supercell's average, in Hf3Ge2's symmetry, and the atoms lie up to 0.04 Å from its sites. A learned potential took the relaxation's first steps, and DFT finished it."]}, "run_times": {"this_property": ["r²SCAN single point, 8 runs (10 atoms): from 8 s (180 k-points, light settings) to 18 s (180 k-points, spin-polarised, light settings) on 4 vCPUs (AMD EPYC), summing to 1.8 min.", "r²SCAN single point, 4 runs (spin-polarised, light settings): from 10 s (10 atoms, 180 k-points) to 20 s (20 atoms, 96 k-points) on 16 vCPUs (AMD EPYC), summing to 67 s.", "r²SCAN relaxation, 2 runs (10 atoms, 192 k-points, spin-polarised, 5 steps): 16 s each on 16 vCPUs (AMD EPYC).", "r²SCAN single point with band energies (10 atoms, 224 k-points, bands at 138 k-points): 11 s on 16 vCPUs (AMD EPYC).", "r²SCAN single point with density of states (10 atoms, 108 k-points, 864-point k-mesh for the density of states): 15 s on 4 vCPUs (AMD EPYC).", "r²SCAN+SOC single point with density of states (10 atoms, 108 k-points, 864-point k-mesh for the density of states): 29 s on 16 vCPUs (AMD EPYC).", "The learned potential PET-MAD, first guess at the structure, which DFT may not use (10 atoms): 15 s on 4 vCPUs (Intel Xeon).", "r²SCAN single point, 10 runs: from 8 s (10 atoms, 180 k-points, light settings) to 49 s (20 atoms, 96 k-points, spin-polarised, light settings) on 4 vCPUs (AMD EPYC), summing to 3.4 min.", "r²SCAN single point, 6 runs: from 13 s (10 atoms, 180 k-points, spin-polarised, light settings) to 6.2 min (60 atoms, 96 k-points) on 16 vCPUs (AMD EPYC), summing to 8.2 min.", "r²SCAN relaxation, 3 runs (5 steps): from 14 s (10 atoms, 216 k-points, spin-polarised) to 5.6 min (60 atoms, 48 k-points) on 16 vCPUs (AMD EPYC), summing to 6.2 min.", "r²SCAN single point with band energies (10 atoms, 252 k-points, bands at 138 k-points): 13 s on 16 vCPUs (Intel Xeon).", "The learned potential PET-MAD, relaxations of the shaken end members, with the choice of their supercell (60 atoms): 26 s on 4 vCPUs (Intel Xeon).", "icet and the learned potential PET-MAD, search for a special quasirandom structure, and its relaxation to start DFT from (60 atoms): 30 s on 4 vCPUs (Intel Xeon).", "Together these used 5.0 vCPU-hours.", "Of these, the runs added for a random alloy's supercell (methods run: r²SCAN, a learned potential) used 4.8 vCPU-hours.", "A calculation may also rest on runs that weren't added for it.", "Its runs, timed or not, include those on its pure end members."]}}